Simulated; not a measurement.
{"formula": "C8H9ClN4O", "space_group": "P-1", "property": "spin–orbit splittings at the band edges", "method": {"name": "r²SCAN with spin–orbit coupling", "program": "dft", "known_error": "In our tests on 11 semiconductors with no atom heavier than tellurium, r²SCAN's split-off energies were typically 5% under the measured ones (in Carrier and Wei, arXiv:cond-mat/0403409), while its gaps are usually too narrow, and its spin splittings have had only one test against measurement (Sakano et al., arXiv:1205.3005)."}, "notes": ["The bands, and so the gap, were made self-consistent with spin–orbit coupling, with no atom moved.", "The crystal has an inversion, which with time reversal keeps every level twofold, so no band's spins are split.", "Coordinates of k are in the reciprocal axes of the conventional cell.", "The remaining notes are on the crystal's structure and ground state.", "In a crystal of molecules, the gap in r²SCAN+rVV10 was typically 35 to 45% narrower than by G₀W₀ in our tests."], "values": {"r²SCAN_gap_without_the_coupling_eV": 3.61, "r²SCAN_gap_with_the_coupling_eV": 3.61, "valence_top_at": "zone-boundary point k = (0.5, 0.5, 0.5)", "conduction_bottom_at": "zone-boundary point k = (0.5, 0.5, 0.5)", "valence_spin_splitting_meV": 0, "valence_spin_splitting_coefficient_α_eV_Å": 0, "conduction_spin_splitting_meV": 0, "conduction_spin_splitting_coefficient_α_eV_Å": 0}, "structure": {"cell": {"a": 6.623, "b": 8.138, "c": 9.412, "alpha": 64.15, "beta": 84.61, "gamma": 73}, "sites": [["C", "2i", 0.0273, 0.1664, 0.0855], ["C", "2i", 0.0569, 0.361, 0.2011], ["C", "2i", 0.0694, 0.7256, 0.8326], ["C", "2i", 0.1824, 0.5268, 0.2758], ["C", "2i", 0.2372, 0.1499, 0.0412], ["C", "2i", 0.2678, 0.3451, 0.1611], ["C", "2i", 0.3236, 0.7105, 0.3634], ["C", "2i", 0.3619, 0.2378, 0.079], ["H", "2i", 0.0145, 0.7082, 0.3725], ["H", "2i", 0.0641, 0.9068, 0.943], ["H", "2i", 0.1253, 0.8734, 0.4579], ["H", "2i", 0.2319, 0.7122, 0.798], ["H", "2i", 0.3043, 0.0678, 0.9745], ["H", "2i", 0.3874, 0.8828, 0.447], ["H", "2i", 0.3729, 0.287, 0.6714], ["H", "2i", 0.4605, 0.429, 0.7406], ["H", "2i", 0.4756, 0.7742, 0.9553], ["O", "2i", 0.002, 0.4801, 0.2756], ["N", "2i", 0.165, 0.6465, 0.3441], ["N", "2i", 0.2783, 0.8225, 0.437], ["N", "2i", 0.3439, 0.4544, 0.2113], ["N", "2i", 0.4859, 0.3413, 0.6863], ["Cl", "2i", 0.2485, 0.1156, 0.5935]], "relaxed_in": "r²SCAN+rVV10", "starting_structure": "a measured one from the Crystallography Open Database"}, "ground_state": {"method": "r²SCAN+rVV10", "program": "dft", "energy_above_hull_meV_per_atom": 168, "magnetic_order": "none"}, "notes_on_the_results": {"notes": ["Without the coupling, neither edge is a threefold level that lies clear of the other bands, so no split-off energy is given."]}, "run_times": {"this_property": ["r²SCAN single point, 2 runs (46 atoms): 7 s (36 k-points) and 14 s (100 k-points) on 16 vCPUs (AMD EPYC).", "r²SCAN single point with band energies, 3 runs (46 atoms, 36 k-points): from 13 s (bands at 39 k-points) to 18 s (bands at 118 k-points) on 16 vCPUs (AMD EPYC), summing to 45 s.", "r²SCAN+SOC single point with band energies (46 atoms, 36 k-points, with a search for the band edges over many further k-points): 21 s on 16 vCPUs (AMD EPYC).", "Together these used 23 vCPU-minutes."]}}